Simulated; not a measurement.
{"formula": "Pb5Ge3O11", "space_group": "P3", "property": "the elastic constants, and the bulk, shear and Young's moduli", "method": {"name": "small strains, starting from the crystal as relaxed in vdW-DF-cx", "program": "VASP 6.6.1", "run_in": "vdW-DF-cx", "as_run": ["VASP strained the relaxed crystal, in vdW-DF-cx."], "in_general": "The cell is strained slightly along each independent direction, its atoms are relaxed, and the elastic constants are read from the stresses, in the ground state's own method and magnetic order. The moduli are Hill's means for a dense polycrystal at 0 K. They say how a perfect crystal gives at first, and nothing of when it yields or breaks. Our DFT code, VASP or ABINIT gives the forces and stresses, and our own scripts fit the constants to them. Outside our DFT code they also relax the atoms, and they correct VASP's stress for its cutoff."}, "notes": ["VASP strained the relaxed crystal, in vdW-DF-cx."], "values": {"bulk_modulus_in_GPa": 38, "shear_modulus_in_GPa": 22, "Young's_modulus_in_GPa": 56}, "structure": {"cell": {"a": 10.222, "c": 10.686}, "sites": [["Pb", "1a", 0, 0, 0], ["Pb", "1a", 0, 0, 0.3293], ["Pb", "1a", 0, 0, 0.6563], ["Pb", "1b", "1/3", "2/3", 0.3241], ["Pb", "1b", "1/3", "2/3", 0.6639], ["Pb", "1b", "1/3", "2/3", 0.9922], ["Pb", "3d", 0.3954, 0.066, 0.5101], ["Pb", "3d", 0.4106, 0.083, 0.1489], ["Pb", "3d", 0.4142, 0.3393, 0.8437], ["Ge", "3d", 0.0557, 0.7141, 0.1722], ["Ge", "3d", 0.0499, 0.3252, 0.8339], ["Ge", "3d", 0.0605, 0.7058, 0.4765], ["O", "3d", 0.0202, 0.6155, 0.3225], ["O", "3d", 0.0807, 0.8347, 0.8658], ["O", "3d", 0.1507, 0.5249, 0.8304], ["O", "3d", 0.1705, 0.4246, 0.1635], ["O", "3d", 0.1757, 0.1604, 0.4913], ["O", "3d", 0.1929, 0.1443, 0.1647], ["O", "3d", 0.1926, 0.4548, 0.48], ["O", "3d", 0.2904, 0.0502, 0.695], ["O", "3d", 0.3568, 0.0967, 0.9471], ["O", "3d", 0.4313, 0.4235, 0.0603], ["O", "3d", 0.4378, 0.4274, 0.5894]], "relaxed_in": "vdW-DF-cx", "starting_structure": "a measured one from the Crystallography Open Database"}, "notes_on_the_results": {"notes": ["Elastic constants in GPa (atoms relaxed under strains of about 1%, x along a and y in the plane of a and b): C₁₁ = 65.6, C₁₂ = 24.3, C₁₃ = 18.9, C₃₃ = 92.9, C₄₄ = 20.0, C₁₄ = 0.1, C₁₅ = −1.6.", "A polycrystal, by Hill's mean: bulk modulus 38.4 GPa, shear modulus 22.4 GPa, Young's modulus 56.3 GPa, Poisson's ratio 0.26."]}, "run_times": {"this_calculation": ["The learned potential PET-OMat, finite-difference Hessian to precondition DFT's relaxation, 5 runs (57 atoms): 25 to 72 s each on 4 vCPUs (AMD EPYC), summing to 5.1 min.", "VASP, vdW-DF-cx relaxation in a fixed cell for the elastic constants, 5 runs (57 atoms, 3×3×3 k-mesh): from 30 min (2 steps) to 2.0 h (6 steps) on 32 vCPUs, summing to 7.0 h.", "Together these used 225 vCPU-hours."]}}